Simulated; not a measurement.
{"series": "On FeF₃(01-12) at its fivefold site, one Fe atom takes one acac after another", "what_changes": "their number", "about": "These values are gathered from the members' own records, and the series may have further members that aren't given here. A pair of members is compared in the methods that have both. The methods disagree on it if two put it in opposite orders, each by more than any stated margin, and it's otherwise too close to tell if one is within that margin. Signs are counted likewise. A percentage is null where the mean size is within the margin. Agreement between methods doesn't show that they're right.", "quantities": [{"quantity": "the energy to take up the last ligand from its acid, in eV", "methods_and_checks": ["A model of a step in thermal atomic layer etching. Materials and reagents are varied systematically, so this pair needn't be a known or workable etch. Each value is the energy of its equation's right side less the left, so a large positive one is a very unfavourable step. What isn't in square brackets is a gas. Each gas is the one written molecule, though some would condense or form dimers, as those of Al and Ga do strongly. Plane-wave PAW DFT, with no zero-point terms. Learned potentials proposed the structures, r²SCAN+rVV10 converged them, and any other method is a single point on those. RPBE has no dispersion term, so can put a state that dispersion binds, as it does a large adsorbed molecule, far too high. This sort missed our check against the temperatures at which chlorosilanes and TiCl₄ begin to etch fluoride powders, which tests only an order. Over 17 cases, the energy of an atom's whole removal from one flat face in r²SCAN+rVV10 put 28 of 38 like pairs (74%) in the measured order, where the mark was 75% and chance gives 50%. Those cases rest on seven slabs, and no other ligand or sort of surface was tested. With two or more ligands on the atom, one search alone can miss a far lower form. "], "members": [{"member": "1", "note": "[surface] + Hacac → [Fe with 1 acac] + HF. acac is acetylacetonate. HSE06-D3(BJ) is less sure here.", "r²SCAN+rVV10": -1.06, "HSE06-D3(BJ)": -0.74, "rev-vdW-DF2": -0.85, "RPBE": 0.14}, {"member": "2", "note": "[Fe with 1 acac] + Hacac → [Fe with 2 acac] + HF. acac is acetylacetonate. By a learned potential, the surface with 2 acac on its Fe atom and 2 F fewer is metastable by about 1.1 eV. HSE06-D3(BJ) is less sure here.", "r²SCAN+rVV10": 0.18, "HSE06-D3(BJ)": 0.36, "rev-vdW-DF2": 0.39, "RPBE": 1.61}, {"member": "3", "note": "[Fe with 2 acac] + Hacac → [Fe with 3 acac] + HF. With 3 acac, the Fe atom has moved 6.5 Å from its site, and is already partly removed. acac is acetylacetonate. By a learned potential, the surface with 2 acac on its Fe atom and 2 F fewer is metastable by about 1.1 eV. HSE06-D3(BJ) is less sure here. Its own record lists a doubt.", "r²SCAN+rVV10": 1.05, "HSE06-D3(BJ)": 0.89, "rev-vdW-DF2": 0.78, "RPBE": 1.13}], "agreement": {"margin": 0.03, "all methods but RPBE": {"on_each_member's_sign": {"agree": 3, "disagree": 0}, "on_each_pair's_order": {"agree": 3, "disagree": 0}}, "all methods": {"on_each_member's_sign": {"agree": 2, "disagree": 1}, "on_each_pair's_order": {"agree": 2, "disagree": 1}}, "HSE06-D3(BJ) against r²SCAN+rVV10": {"on_each_member's_sign": {"agree": 3, "disagree": 0}, "on_each_pair's_order": {"agree": 3, "disagree": 0}, "mean_difference": 0.113, "mean_absolute_difference_as_percent_of_the_mean_size": 28.8, "mean_absolute_difference_in_changes_between_members_as_percent_of_their_mean_size": 22.7}, "rev-vdW-DF2 against r²SCAN+rVV10": {"on_each_member's_sign": {"agree": 3, "disagree": 0}, "on_each_pair's_order": {"agree": 3, "disagree": 0}, "mean_difference": 0.05, "mean_absolute_difference_as_percent_of_the_mean_size": 30.1, "mean_absolute_difference_in_changes_between_members_as_percent_of_their_mean_size": 22.7}, "RPBE against r²SCAN+rVV10": {"on_each_member's_sign": {"agree": 2, "disagree": 1}, "on_each_pair's_order": {"agree": 2, "disagree": 1}, "mean_difference": 0.903, "mean_absolute_difference_as_percent_of_the_mean_size": 118.3, "mean_absolute_difference_in_changes_between_members_as_percent_of_their_mean_size": 64.0}}}, {"quantity": "the energy for the atom to leave with its ligands, in eV", "methods_and_checks": ["A model of a step in thermal atomic layer etching. Materials and reagents are varied systematically, so this pair needn't be a known or workable etch. Each value is the energy of its equation's right side less the left, so a large positive one is a very unfavourable step. What isn't in square brackets is a gas. Each gas is the one written molecule, though some would condense or form dimers, as those of Al and Ga do strongly. Plane-wave PAW DFT, with no zero-point terms. Learned potentials proposed the structures, r²SCAN+rVV10 converged them, and any other method is a single point on those. RPBE has no dispersion term, so can put a state that dispersion binds, as it does a large adsorbed molecule, far too high. This sort missed our check against the temperatures at which chlorosilanes and TiCl₄ begin to etch fluoride powders, which tests only an order. Over 17 cases, the energy of an atom's whole removal from one flat face in r²SCAN+rVV10 put 28 of 38 like pairs (74%) in the measured order, where the mark was 75% and chance gives 50%. Those cases rest on seven slabs, and no other ligand or sort of surface was tested. With two or more ligands on the atom, one search alone can miss a far lower form. "], "members": [{"member": "1", "note": "[Fe with 1 acac] → [vacancy] + FeF₂(acac). In r²SCAN+rVV10 the vacancy can heal by 0.5 eV. HSE06-D3(BJ) is less sure here.", "r²SCAN+rVV10": 4.93, "HSE06-D3(BJ)": 4.1, "rev-vdW-DF2": 3.87, "RPBE": 1.71}, {"member": "2", "note": "[Fe with 2 acac] → [vacancy] + FeF(acac)₂. By a learned potential, the surface with 2 acac on its Fe atom and 2 F fewer is metastable by about 1.1 eV. In r²SCAN+rVV10 the vacancy can heal by 0.5 eV. HSE06-D3(BJ) is less sure here.", "r²SCAN+rVV10": 4.56, "HSE06-D3(BJ)": 3.58, "rev-vdW-DF2": 3.39, "RPBE": 0.21, "ωB97M-V": 4.58}, {"member": "3", "note": "[Fe with 3 acac] → [vacancy] + Fe(acac)₃. With 3 acac, the Fe atom has moved 6.5 Å from its site, and is already partly removed. In r²SCAN+rVV10 another spin of Fe(acac)₃ lies within 0.3 eV, which the other methods didn't calculate and may prefer. By a learned potential, the surface with 3 acac on its Fe atom and 3 F fewer is metastable by about 1.0 eV. In r²SCAN+rVV10 the vacancy can heal by 0.5 eV. HSE06-D3(BJ) is less sure here. Its own record lists a doubt.", "r²SCAN+rVV10": 3.45, "HSE06-D3(BJ)": 2.72, "rev-vdW-DF2": 2.68}]}, {"quantity": "the energy of the whole removal from this site, in eV", "methods_and_checks": ["A model of a step in thermal atomic layer etching. Materials and reagents are varied systematically, so this pair needn't be a known or workable etch. Each value is the energy of its equation's right side less the left, so a large positive one is a very unfavourable step. What isn't in square brackets is a gas. Each gas is the one written molecule, though some would condense or form dimers, as those of Al and Ga do strongly. Plane-wave PAW DFT, with no zero-point terms. Learned potentials proposed the structures, r²SCAN+rVV10 converged them, and any other method is a single point on those. RPBE has no dispersion term, so can put a state that dispersion binds, as it does a large adsorbed molecule, far too high. This sort missed our check against the temperatures at which chlorosilanes and TiCl₄ begin to etch fluoride powders, which tests only an order. Over 17 cases, the energy of an atom's whole removal from one flat face in r²SCAN+rVV10 put 28 of 38 like pairs (74%) in the measured order, where the mark was 75% and chance gives 50%. Those cases rest on seven slabs, and no other ligand or sort of surface was tested. With two or more ligands on the atom, one search alone can miss a far lower form. "], "members": [{"member": "1", "note": "[surface] + Hacac → [vacancy] + FeF₂(acac) + HF. In r²SCAN+rVV10 the vacancy can heal by 0.5 eV. HSE06-D3(BJ) is less sure here.", "r²SCAN+rVV10": 3.87, "HSE06-D3(BJ)": 3.36, "rev-vdW-DF2": 3.01, "RPBE": 1.84, "ωB97M-V": 3.84}, {"member": "2", "note": "[surface] + 2 Hacac → [vacancy] + FeF(acac)₂ + 2 HF. In r²SCAN+rVV10 the vacancy can heal by 0.5 eV. HSE06-D3(BJ) is less sure here.", "r²SCAN+rVV10": 3.67, "HSE06-D3(BJ)": 3.2, "rev-vdW-DF2": 2.93, "RPBE": 1.96, "ωB97M-V": 3.61}, {"member": "3", "note": "[surface] + 3 Hacac → [vacancy] + Fe(acac)₃ + 3 HF. In r²SCAN+rVV10 another spin of Fe(acac)₃ lies within 0.3 eV, which the other methods didn't calculate and may prefer. In r²SCAN+rVV10 the vacancy can heal by 0.5 eV. HSE06-D3(BJ) is less sure here. Its own record lists a doubt.", "r²SCAN+rVV10": 3.62, "HSE06-D3(BJ)": 3.22, "rev-vdW-DF2": 3.0, "RPBE": 2.38, "ωB97M-V": 3.48}], "agreement": {"margin": 0.03, "all methods but RPBE": {"on_each_member's_sign": {"agree": 3, "disagree": 0}, "on_each_pair's_order": {"agree": 1, "disagree": 1, "too_close_to_tell": 1}}, "all methods": {"on_each_member's_sign": {"agree": 3, "disagree": 0}, "on_each_pair's_order": {"agree": 0, "disagree": 3}}, "HSE06-D3(BJ) against r²SCAN+rVV10": {"on_each_member's_sign": {"agree": 3, "disagree": 0}, "on_each_pair's_order": {"agree": 2, "disagree": 0, "too_close_to_tell": 1}, "mean_difference": -0.46, "mean_absolute_difference_as_percent_of_the_mean_size": 12.4, "mean_absolute_difference_in_changes_between_members_as_percent_of_their_mean_size": 44.0}, "rev-vdW-DF2 against r²SCAN+rVV10": {"on_each_member's_sign": {"agree": 3, "disagree": 0}, "on_each_pair's_order": {"agree": 1, "disagree": 1, "too_close_to_tell": 1}, "mean_difference": -0.74, "mean_absolute_difference_as_percent_of_the_mean_size": 19.9, "mean_absolute_difference_in_changes_between_members_as_percent_of_their_mean_size": 96.0}, "ωB97M-V against r²SCAN+rVV10": {"on_each_member's_sign": {"agree": 3, "disagree": 0}, "on_each_pair's_order": {"agree": 3, "disagree": 0}, "mean_difference": -0.0767, "mean_absolute_difference_as_percent_of_the_mean_size": 2.1, "mean_absolute_difference_in_changes_between_members_as_percent_of_their_mean_size": 44.0}, "RPBE against r²SCAN+rVV10": {"on_each_member's_sign": {"agree": 3, "disagree": 0}, "on_each_pair's_order": {"agree": 0, "disagree": 3}, "mean_difference": -1.66, "mean_absolute_difference_as_percent_of_the_mean_size": 44.6, "mean_absolute_difference_in_changes_between_members_as_percent_of_their_mean_size": 316.0}}}, {"quantity": "the energy of the whole removal from the bulk crystal, in eV", "methods_and_checks": ["A model of a step in thermal atomic layer etching. Materials and reagents are varied systematically, so this pair needn't be a known or workable etch. Each value is the energy of its equation's right side less the left, so a large positive one is a very unfavourable step. What isn't in square brackets is a gas. Each gas is the one written molecule, though some would condense or form dimers, as those of Al and Ga do strongly. Plane-wave PAW DFT, with no zero-point terms. Learned potentials proposed the structures, r²SCAN+rVV10 converged them, and any other method is a single point on those. RPBE has no dispersion term, so can put a state that dispersion binds, as it does a large adsorbed molecule, far too high. This sort missed our check against the temperatures at which chlorosilanes and TiCl₄ begin to etch fluoride powders, which tests only an order. Over 17 cases, the energy of an atom's whole removal from one flat face in r²SCAN+rVV10 put 28 of 38 like pairs (74%) in the measured order, where the mark was 75% and chance gives 50%. Those cases rest on seven slabs, and no other ligand or sort of surface was tested. With two or more ligands on the atom, one search alone can miss a far lower form. "], "members": [{"member": "1", "note": "[Fe's share of the crystal] + Hacac → FeF₂(acac) + HF.", "r²SCAN+rVV10": 1.94, "HSE06-D3(BJ)": 1.58, "rev-vdW-DF2": 1.37, "RPBE": 0.55, "ωB97M-V": 1.89}, {"member": "2", "note": "[Fe's share of the crystal] + 2 Hacac → FeF(acac)₂ + 2 HF.", "r²SCAN+rVV10": 1.74, "HSE06-D3(BJ)": 1.42, "rev-vdW-DF2": 1.28, "RPBE": 0.67, "ωB97M-V": 1.66}, {"member": "3", "note": "[Fe's share of the crystal] + 3 Hacac → Fe(acac)₃ + 3 HF. In r²SCAN+rVV10 another spin of Fe(acac)₃ lies within 0.3 eV, which the other methods didn't calculate and may prefer. HSE06-D3(BJ) is less sure here. Its own record lists a doubt.", "r²SCAN+rVV10": 1.69, "HSE06-D3(BJ)": 1.45, "rev-vdW-DF2": 1.35, "RPBE": 1.08, "ωB97M-V": 1.53}], "agreement": {"margin": 0.03, "all methods but RPBE": {"on_each_member's_sign": {"agree": 3, "disagree": 0}, "on_each_pair's_order": {"agree": 1, "disagree": 1, "too_close_to_tell": 1}}, "all methods": {"on_each_member's_sign": {"agree": 3, "disagree": 0}, "on_each_pair's_order": {"agree": 0, "disagree": 3}}, "HSE06-D3(BJ) against r²SCAN+rVV10": {"on_each_member's_sign": {"agree": 3, "disagree": 0}, "on_each_pair's_order": {"agree": 2, "disagree": 0, "too_close_to_tell": 1}, "mean_difference": -0.307, "mean_absolute_difference_as_percent_of_the_mean_size": 17.1, "mean_absolute_difference_in_changes_between_members_as_percent_of_their_mean_size": 48.0}, "rev-vdW-DF2 against r²SCAN+rVV10": {"on_each_member's_sign": {"agree": 3, "disagree": 0}, "on_each_pair's_order": {"agree": 1, "disagree": 1, "too_close_to_tell": 1}, "mean_difference": -0.457, "mean_absolute_difference_as_percent_of_the_mean_size": 25.5, "mean_absolute_difference_in_changes_between_members_as_percent_of_their_mean_size": 92.0}, "ωB97M-V against r²SCAN+rVV10": {"on_each_member's_sign": {"agree": 3, "disagree": 0}, "on_each_pair's_order": {"agree": 3, "disagree": 0}, "mean_difference": -0.0967, "mean_absolute_difference_as_percent_of_the_mean_size": 5.4, "mean_absolute_difference_in_changes_between_members_as_percent_of_their_mean_size": 44.0}, "RPBE against r²SCAN+rVV10": {"on_each_member's_sign": {"agree": 3, "disagree": 0}, "on_each_pair's_order": {"agree": 0, "disagree": 3}, "mean_difference": -1.02, "mean_absolute_difference_as_percent_of_the_mean_size": 57.2, "mean_absolute_difference_in_changes_between_members_as_percent_of_their_mean_size": 312.0}}}, {"quantity": "the energy to take up the last ligand from another reagent, in eV", "methods_and_checks": ["A model of a step in thermal atomic layer etching. Materials and reagents are varied systematically, so this pair needn't be a known or workable etch. Each value is the energy of its equation's right side less the left, so a large positive one is a very unfavourable step. What isn't in square brackets is a gas. Each gas is the one written molecule, though some would condense or form dimers, as those of Al and Ga do strongly. Plane-wave PAW DFT, with no zero-point terms. Learned potentials proposed the structures, r²SCAN+rVV10 converged them, and any other method is a single point on those. RPBE has no dispersion term, so can put a state that dispersion binds, as it does a large adsorbed molecule, far too high. This sort missed our check against the temperatures at which chlorosilanes and TiCl₄ begin to etch fluoride powders, which tests only an order. Over 17 cases, the energy of an atom's whole removal from one flat face in r²SCAN+rVV10 put 28 of 38 like pairs (74%) in the measured order, where the mark was 75% and chance gives 50%. Those cases rest on seven slabs, and no other ligand or sort of surface was tested. With two or more ligands on the atom, one search alone can miss a far lower form. "], "members": [{"member": "1", "note": "[surface] + Sn(acac)₂ → [Fe with 1 acac] + SnF(acac). HSE06-D3(BJ) is less sure here.", "r²SCAN+rVV10": -1.29, "HSE06-D3(BJ)": -0.97, "rev-vdW-DF2": -1.12, "RPBE": -0.43}, {"member": "2", "note": "[Fe with 1 acac] + Sn(acac)₂ → [Fe with 2 acac] + SnF(acac). By a learned potential, the surface with 2 acac on its Fe atom and 2 F fewer is metastable by about 1.1 eV. HSE06-D3(BJ) is less sure here.", "r²SCAN+rVV10": -0.05, "HSE06-D3(BJ)": 0.13, "rev-vdW-DF2": 0.13, "RPBE": 1.05}, {"member": "3", "note": "[Fe with 2 acac] + Sn(acac)₂ → [Fe with 3 acac] + SnF(acac). With 3 acac, the Fe atom has moved 6.5 Å from its site, and is already partly removed. By a learned potential, the surface with 2 acac on its Fe atom and 2 F fewer is metastable by about 1.1 eV. HSE06-D3(BJ) is less sure here. Its own record lists a doubt.", "r²SCAN+rVV10": 0.83, "HSE06-D3(BJ)": 0.66, "rev-vdW-DF2": 0.52}]}, {"quantity": "the energy of the whole removal from this site by that reagent, in eV", "methods_and_checks": ["A model of a step in thermal atomic layer etching. Materials and reagents are varied systematically, so this pair needn't be a known or workable etch. Each value is the energy of its equation's right side less the left, so a large positive one is a very unfavourable step. What isn't in square brackets is a gas. Each gas is the one written molecule, though some would condense or form dimers, as those of Al and Ga do strongly. Plane-wave PAW DFT, with no zero-point terms. Learned potentials proposed the structures, r²SCAN+rVV10 converged them, and any other method is a single point on those. RPBE has no dispersion term, so can put a state that dispersion binds, as it does a large adsorbed molecule, far too high. This sort missed our check against the temperatures at which chlorosilanes and TiCl₄ begin to etch fluoride powders, which tests only an order. Over 17 cases, the energy of an atom's whole removal from one flat face in r²SCAN+rVV10 put 28 of 38 like pairs (74%) in the measured order, where the mark was 75% and chance gives 50%. Those cases rest on seven slabs, and no other ligand or sort of surface was tested. With two or more ligands on the atom, one search alone can miss a far lower form. "], "members": [{"member": "1", "note": "[surface] + Sn(acac)₂ → [vacancy] + FeF₂(acac) + SnF(acac). In r²SCAN+rVV10 the vacancy can heal by 0.5 eV. HSE06-D3(BJ) is less sure here.", "r²SCAN+rVV10": 3.64, "HSE06-D3(BJ)": 3.13, "rev-vdW-DF2": 2.75, "RPBE": 1.28, "ωB97M-V": 3.69}, {"member": "2", "note": "[surface] + 2 Sn(acac)₂ → [vacancy] + FeF(acac)₂ + 2 SnF(acac). In r²SCAN+rVV10 the vacancy can heal by 0.5 eV. HSE06-D3(BJ) is less sure here.", "r²SCAN+rVV10": 3.22, "HSE06-D3(BJ)": 2.74, "rev-vdW-DF2": 2.4, "RPBE": 0.83, "ωB97M-V": 3.31}, {"member": "3", "note": "[surface] + 3 Sn(acac)₂ → [vacancy] + Fe(acac)₃ + 3 SnF(acac). In r²SCAN+rVV10 another spin of Fe(acac)₃ lies within 0.3 eV, which the other methods didn't calculate and may prefer. In r²SCAN+rVV10 the vacancy can heal by 0.5 eV. HSE06-D3(BJ) is less sure here. Its own record lists a doubt.", "r²SCAN+rVV10": 2.94, "HSE06-D3(BJ)": 2.54, "rev-vdW-DF2": 2.21, "RPBE": 0.68, "ωB97M-V": 3.04}], "agreement": {"margin": 0.03, "all methods but RPBE": {"on_each_member's_sign": {"agree": 3, "disagree": 0}, "on_each_pair's_order": {"agree": 3, "disagree": 0}}, "all methods": {"on_each_member's_sign": {"agree": 3, "disagree": 0}, "on_each_pair's_order": {"agree": 3, "disagree": 0}}, "HSE06-D3(BJ) against r²SCAN+rVV10": {"on_each_member's_sign": {"agree": 3, "disagree": 0}, "on_each_pair's_order": {"agree": 3, "disagree": 0}, "mean_difference": -0.463, "mean_absolute_difference_as_percent_of_the_mean_size": 14.2, "mean_absolute_difference_in_changes_between_members_as_percent_of_their_mean_size": 15.7}, "rev-vdW-DF2 against r²SCAN+rVV10": {"on_each_member's_sign": {"agree": 3, "disagree": 0}, "on_each_pair's_order": {"agree": 3, "disagree": 0}, "mean_difference": -0.813, "mean_absolute_difference_as_percent_of_the_mean_size": 24.9, "mean_absolute_difference_in_changes_between_members_as_percent_of_their_mean_size": 22.9}, "ωB97M-V against r²SCAN+rVV10": {"on_each_member's_sign": {"agree": 3, "disagree": 0}, "on_each_pair's_order": {"agree": 3, "disagree": 0}, "mean_difference": 0.08, "mean_absolute_difference_as_percent_of_the_mean_size": 2.4, "mean_absolute_difference_in_changes_between_members_as_percent_of_their_mean_size": 7.1}, "RPBE against r²SCAN+rVV10": {"on_each_member's_sign": {"agree": 3, "disagree": 0}, "on_each_pair's_order": {"agree": 3, "disagree": 0}, "mean_difference": -2.34, "mean_absolute_difference_as_percent_of_the_mean_size": 71.5, "mean_absolute_difference_in_changes_between_members_as_percent_of_their_mean_size": 18.6}}}]}